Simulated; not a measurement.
{"formula": "TiRuIrGa", "space_group": "F-43m", "property": "Pockels effect", "method": {"name": "r²SCAN perturbation theory for χ⁽²⁾, the Raman tensors, the Born charges and the vibrations at Γ, in a clamped cell at 0 K and at low optical frequency", "program": "The DFT code, with our own scripts for combining those by Veithen, Gonze and Ghosez's formula", "known_error": "The error of these figures isn't known, since our tests against measurement counted no such run."}, "notes": ["A direction in square brackets is a lattice vector's.", "The values leave out spin–orbit coupling.", "The remaining notes are on the crystal's structure and ground state.", "The ground state's two gaps alone don't show whether spin–orbit coupling has inverted the bands.", "In an intermetallic compound, boride, carbide or silicide of a transition metal, the gap in r²SCAN can be too wide as well as too narrow."], "values": {"largest_r_pm_per_V": null, "largest_n3r_pm_per_V": null, "largest_n3r_over_the_permittivity_along_the_field_pm_per_V": null}, "structure": {"cell": {"a": 6.073}, "sites": [["Ti", "4a", 0, 0, 0], ["Ru", "4c", 0.25, 0.25, 0.25], ["Ir", "4d", 0.75, 0.75, 0.75], ["Ga", "4b", 0.5, 0.5, 0.5]], "relaxed_in": "r²SCAN", "starting_structure": "a calculated one from the Open Quantum Materials Database"}, "ground_state": {"method": "r²SCAN", "program": "dft", "energy_above_hull_meV_per_atom": 0, "magnetic_order": "none"}, "notes_on_the_results": {"notes": ["This run failed a check, so its figures are only in these notes, as calculated, and aren't given as values. In r²SCAN the gap is only 0.06 eV, under our limit of 0.3 eV, below which a response of third order may be far off. In r²SCAN the least direct gap is only 0.14 eV, under our limit of 0.7 eV, below which a response of third order depends strongly on the gap, and may not be converged. In r²SCAN the gap is only 0.06 eV, under our limit of 0.1 eV, below which the response to a field may not be converged.", "The electrons' response keeps r²SCAN's own gap, which is about 0.1 eV on its k-mesh, though a mesh can miss the band edges. The cell is clamped, as above its acoustic resonances, so the part that a piezoelectric strain adds is left out.", "r in pm/V, with its electrons' and its ions' parts in brackets, and x, y and z along a, b and c: r₄₁ = +1.07 (+1.05, +0.02), and symmetry gives the rest.", "The largest coefficient for any polarisation of the light and direction of the field is 1.23 pm/V, for light polarised along [111] and a field along [111]. The clamped permittivity along that field is 60.8.", "Of that coefficient, taken as positive, the electrons give +1.21 pm/V and the ions +0.03. The ions' largest parts come from the vibrations at 196 cm⁻¹ (+1.20 pm/V, with its kinetic energy 47% on Ga and 45% on Ir), 224 cm⁻¹ (−0.72 pm/V, with 54% on Ru and 35% on Ga) and 254 cm⁻¹ (−0.46 pm/V, with 83% on Ti and 14% on Ru).", "The electrons' refractive index n at low frequency is 6.468. A field E changes the refractive index n by −n³rE/2.", "The product n³r reaches 334 pm/V, for about the same light and field as r.", "The ratio of n³r to the clamped permittivity along the field reaches 5.50 pm/V, for about the same light and field as r."]}, "run_times": {"this_property": ["r²SCAN DFPT Raman tensors and χ⁽²⁾ with their ground state (4 atoms, 6×6×6 k-mesh, 18×18×18 k-mesh for the density and further k-points of its own for the field's response): 3.6 min on 16 vCPUs (AMD EPYC).", "r²SCAN DFPT Γ-point phonons, permittivity and Born charges with their ground state (4 atoms, 9×9×9 k-mesh, 22×22×22 k-mesh for the density and further k-points of its own for the field's response): 2.2 min on 4 vCPUs (AMD EPYC).", "Together these used 67 vCPU-minutes."]}}